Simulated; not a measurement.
{"material": "amorphous SiO₂/largely crystalline HfO₂ with an oxide layer of 75% Nd and 25% Sm", "family": "dipole layers between amorphous silica and largely crystalline hafnia", "design": {"dopant": "Sm", "codopant": "Nd", "share": 75}, "added_cations_1e14_per_cm2": {"Nd": 5.44, "Sm": 1.81}, "method": "Learned potentials made this structure. NEP89 quenched the two films, and PET-MAD relaxed them, and then, with every mass set to 25 u, melted the middle of the stack at 5000 K, held it at 3200 K for 4.5 ps, cooled it to 1400 K in 9 ps and then to 100 K, and relaxed it. r²SCAN in our DFT code at 500 eV (PAW, Γ point, dipole correction) then relaxed it for up to 12 steps, towards 0.12 eV/Å. Atoms tagged 0 stayed where the potentials put them, and those tagged 2 moved as one body. The undoped stacks' and crystalline oxides' values were calculated beforehand in our DFT code, with the same PAW files. A threshold shift is the vacuum step of a blank, which is the same stack with a layer of HfO₂, less this stack's. The learned potential is poor for open 4f shells, so it melted La in place of Nd, and only the DFT relaxation tells the two apart. There Nd is trivalent, with its 4f electrons held in the core, so their levels are left out of the gap. The learned potential is poor for open 4f shells, so it melted Y in place of Sm, and only the DFT relaxation tells the two apart. There Sm is trivalent, with its 4f electrons held in the core, so their levels are left out of the gap.", "check_against_measurements": "This method missed its check: for six elements, differences between mean shifts were 0.32 V off, where 0.25 was allowed and predicting no change gives 0.44. That supports a large change's direction, and not its size. The other quantities are unchecked. No measured shift was compared for Nd. No measured shift was compared for Sm.", "limits": "There is no silicon channel, gate metal or fixed charge, and the layer was put at the interface by hand. The potentials have no explicit long-range electrostatics. PET-MAD's energies favour large dipoles more than r²SCAN's do, so it probably exaggerates differences between layers. The slab's free faces can set its gap. The melt's height is fixed by an assumed volume for each oxide, which the added thickness mostly repeats.", "note": "This is one small glass. Its step scatters from glass to glass by 0.6 to 1.2 V, depending on the layer, so only the mean of many is a prediction. A state's shares are as our DFT code divides it among the atoms, and another division would give other shares.", "caution": "Some of these results are doubtful; see the notes after them.", "zero_of_the_shifts": "The blank only adds HfO₂ to HfO₂, which should shift nothing, yet its vacuum step lies 0.26 ± 0.05 V from that of the stack with no layer, for an unknown cause. So the zero of these shifts is unsure by about that much, and those from the blank were mostly more negative than the measured ones.", "threshold_shift_of_all_cells_V": {"mean": -0.48, "standard_error": 0.07, "cells": 128, "mean_from_the_stack_with_no_layer": -0.215}, "r2SCAN": {"vacuum_step_hafnia_less_silica_eV": -1.527, "slab_gap_eV": 4.084, "highest_filled_state_shares": {"Si": 0.01, "O": 0.95, "Hf": 0.01, "Nd": 0.01, "Sm": 0.01}, "lowest_empty_state_shares": {"Si": 0.02, "O": 0.46, "Hf": 0.01, "Nd": 0.49, "Sm": 0.02}, "threshold_shift_V": -0.39, "largest_force_left_eV_per_angstrom": 0.076, "dopants": {"Nd": {"effective_coordination_number": 5.16, "oxygen_bond_angstrom": 2.37, "share_of_its_oxygens_on_Si": 0.5, "share_of_its_oxygens_on_Hf": 0.5}, "Sm": {"effective_coordination_number": 5.32, "oxygen_bond_angstrom": 2.3, "share_of_its_oxygens_on_Si": 0.45, "share_of_its_oxygens_on_Hf": 0.55}}, "Si_O_Si_bridges": 41, "oxygens_on_one_Si": 14, "O_O_bonds": 0}, "structure_from_the_learned_potentials": {"cell_angstrom": [10.5, 10.5, 29.0], "elements": "Si Si O O Si O Si O O O O O Si O O O Si O O O O Si O O Si O O O O O Si O O O O O O Si O O Si O O O Si O O O O O O Si O Si O O O Si O Si Si O Si Si Si Si Si O Si O Si O O O O Hf O Hf O O Hf O O Hf Hf Hf O Hf Hf O Hf O O O O O O O O Hf Hf O O O Hf Hf O Hf O O O O O Hf O O Hf Hf O O O Hf O O O O O Hf O O O Hf Hf O O O O Hf Hf Hf O O O O O O Nd O O O Nd Sm O Nd O Nd O O Nd O Nd O Sm O", "tags": "11101100101010010100111100111001100011101110011100100000011110100000011022212222111112112111122221212221221222112112221111211121112221221121212111111111111111111111", "positions_angstrom": [[9.32, 8.728, 11.126], [7.289, 7.95, 13.304], [9.427, 7.718, 9.857], [8.092, 8.083, 7.603], [0.218, 2.807, 8.939], [8.561, 10.124, 10.811], [3.524, 4.917, 7.628], [3.116, 3.634, 6.684], [2.279, 8.658, 10.054], [4.098, 6.416, 5.136], [1.994, 1.491, 12.901], [0.769, 2.7, 5.707], [1.887, 9.373, 16.32], [2.774, 8.664, 6.106], [2.64, 6.227, 7.269], [7.618, 1.657, 9.567], [5.498, 5.743, 5.768], [0.568, 4.048, 9.896], [1.29, 6.825, 5.18], [4.812, 10.078, 5.7], [4.84, 8.671, 10.095], [4.804, 3.474, 9.935], [5.872, 8.315, 12.519], [3.437, 0.409, 10.726], [6.309, 0.128, 5.894], [5.06, 5.32, 7.275], [4.256, 6.455, 11.728], [1.56, 6.92, 12.004], [3.586, 4.428, 9.193], [6.863, 2.955, 7.338], [2.055, 2.389, 6.663], [5.136, 2.13, 9.075], [0.58, 10.378, 16.045], [10.346, 6.828, 7.522], [1.585, 2.335, 8.222], [8.13, 5.674, 8.616], [9.721, 4.002, 13.383], [8.818, 1.196, 10.524], [4.216, 3.374, 11.43], [6.619, 6.899, 5.712], [8.484, 3.65, 12.374], [10.199, 1.499, 9.764], [6.646, 6.778, 10.519], [3.594, 10.123, 8.135], [2.75, 7.057, 5.875], [7.003, 6.522, 13.987], [6.163, 4.32, 9.842], [8.571, 7.946, 12.326], [6.418, 1.572, 5.135], [9.166, 7.465, 5.281], [8.789, 2.099, 11.869], [3.431, 10.082, 6.529], [10.021, 4.987, 5.77], [7.791, 7.989, 5.995], [2.642, 0.963, 6.165], [6.151, 4.342, 5.161], [6.517, 0.387, 7.48], [1.723, 8.462, 11.598], [2.683, 9.342, 12.601], [3.554, 9.629, 9.708], [3.115, 0.448, 12.365], [9.66, 3.036, 7.69], [7.342, 5.377, 10.046], [9.029, 7.041, 8.442], [10.364, 6.546, 5.911], [6.956, 3.012, 5.704], [6.589, 1.735, 8.365], [8.534, 3.008, 5.308], [9.867, 3.431, 6.116], [8.365, 4.73, 11.135], [5.32, 7.51, 11.148], [7.341, 9.453, 5.442], [5.915, 7.408, 23.859], [8.308, 9.156, 21.851], [3.108, 0.407, 23.806], [7.625, 2.015, 16.458], [5.586, 2.157, 22.048], [9.725, 0.403, 22.337], [5.915, 0.408, 23.859], [3.058, 9.158, 21.849], [0.24, 7.2, 17.855], [4.066, 3.922, 20.145], [10.358, 3.696, 16.209], [2.827, 2.274, 19.732], [0.129, 3.867, 18.218], [7.059, 9.156, 23.436], [4.275, 0.439, 20.251], [8.186, 1.982, 19.753], [4.473, 7.407, 22.332], [7.316, 3.966, 16.348], [2.996, 9.162, 19.705], [7.108, 3.618, 13.196], [9.427, 7.412, 16.216], [5.586, 5.656, 22.047], [3.057, 2.158, 21.85], [0.666, 0.404, 23.862], [3.057, 5.66, 21.85], [4.195, 7.39, 20.174], [8.356, 3.908, 23.811], [8.108, 5.808, 19.657], [1.811, 5.654, 23.437], [5.915, 3.908, 23.861], [0.336, 9.156, 22.049], [9.455, 7.374, 20.196], [7.06, 5.656, 23.437], [1.811, 2.155, 23.437], [6.426, 5.419, 18.733], [7.06, 2.156, 23.437], [0.665, 3.905, 23.865], [3.106, 3.907, 23.805], [9.282, 1.863, 18.04], [9.305, 5.616, 18.089], [8.307, 2.158, 21.853], [5.337, 7.216, 18.28], [9.729, 9.227, 18.203], [3.107, 7.407, 23.808], [9.723, 7.405, 22.337], [4.474, 3.908, 22.333], [4.618, 9.207, 18.323], [1.513, 3.912, 19.91], [9.097, 3.866, 19.995], [2.701, 5.64, 19.664], [0.335, 5.655, 22.05], [7.119, 7.776, 19.196], [4.358, 4.491, 14.828], [8.84, 1.167, 15.163], [0.335, 2.155, 22.052], [5.51, 0.526, 18.61], [6.692, 2.334, 18.455], [1.512, 7.808, 16.409], [0.667, 7.405, 23.862], [1.812, 9.154, 23.436], [9.723, 3.904, 22.338], [1.396, 2.203, 18.102], [8.356, 7.407, 23.812], [8.357, 0.406, 23.81], [7.05, 0.213, 19.908], [8.409, 9.139, 19.778], [4.475, 0.408, 22.334], [0.467, 0.475, 18.491], [5.586, 9.158, 22.046], [9.582, 0.458, 20.185], [8.307, 5.659, 21.852], [1.313, 5.482, 18.008], [4.095, 1.908, 18.134], [1.728, 0.417, 20.04], [2.159, 4.935, 11.215], [5.804, 1.88, 15.52], [6.982, 10.498, 17.048], [0.267, 9.183, 11.65], [8.736, 5.36, 15.305], [5.157, 2.909, 13.538], [4.504, 0.766, 13.183], [5.083, 3.932, 17.302], [2.084, 9.807, 17.908], [0.33, 2.089, 14.523], [3.175, 9.63, 15.435], [1.692, 7.581, 19.446], [5.334, 10.107, 15.121], [5.454, 7.408, 16.31], [4.539, 6.618, 14.382], [7.436, 9.118, 14.409], [8.892, 9.502, 16.016], [3.884, 5.81, 18.056]]}, "structure_after_r2SCAN": {"cell_angstrom": [10.5, 10.5, 29.0], "elements": "Si Si O O Si O Si O O O O O Si O O O Si O O O O Si O O Si O O O O O Si O O O O O O Si O O Si O O O Si O O O O O O Si O Si O O O Si O Si Si O Si Si Si Si Si O Si O Si O O O O Hf O Hf O O Hf O O Hf Hf Hf O Hf Hf O Hf O O O O O O O O Hf Hf O O O Hf Hf O Hf O O O O O Hf O O Hf Hf O O O Hf O O O O O Hf O O O Hf Hf O O O O Hf Hf Hf O O O O O O Nd O O O Nd Sm O Nd O Nd O O Nd O Nd O Sm O", "tags": "11101100101010010100111100111001100011101110011100100000011110100000011022212222111112112111122221212221221222112112221111211121112221221121212111111111111111111111", "positions_angstrom": [[9.289, 8.669, 11.124], [7.139, 7.89, 13.14], [9.46, 7.713, 9.835], [8.092, 8.083, 7.603], [0.198, 2.73, 8.929], [8.547, 10.071, 10.806], [3.524, 4.917, 7.628], [3.116, 3.634, 6.684], [2.151, 8.649, 9.994], [4.098, 6.416, 5.136], [2.06, 1.446, 12.819], [0.769, 2.7, 5.707], [1.855, 9.53, 15.931], [2.774, 8.664, 6.106], [2.64, 6.227, 7.269], [7.581, 1.643, 9.598], [5.498, 5.743, 5.768], [0.504, 3.908, 9.964], [1.29, 6.825, 5.18], [4.812, 10.078, 5.7], [4.714, 8.516, 9.938], [4.752, 3.44, 9.875], [5.727, 8.226, 12.35], [3.442, 0.334, 10.674], [6.309, 0.128, 5.894], [5.06, 5.32, 7.275], [4.208, 6.308, 11.584], [1.585, 6.83, 11.959], [3.546, 4.429, 9.178], [6.863, 2.955, 7.338], [2.055, 2.389, 6.663], [5.103, 2.11, 9.018], [0.586, 10.583, 15.672], [10.346, 6.828, 7.522], [1.585, 2.335, 8.222], [8.13, 5.674, 8.616], [9.85, 4.068, 13.129], [8.831, 1.12, 10.461], [4.111, 3.316, 11.339], [6.619, 6.899, 5.712], [8.58, 3.616, 12.215], [10.177, 1.341, 9.616], [6.593, 6.728, 10.414], [3.594, 10.123, 8.135], [2.75, 7.057, 5.875], [6.856, 6.472, 13.837], [6.124, 4.265, 9.823], [8.473, 7.83, 12.233], [6.418, 1.572, 5.135], [9.166, 7.465, 5.281], [8.942, 2.067, 11.771], [3.431, 10.082, 6.529], [10.021, 4.987, 5.77], [7.791, 7.989, 5.995], [2.642, 0.963, 6.165], [6.151, 4.342, 5.161], [6.517, 0.387, 7.48], [1.682, 8.377, 11.556], [2.691, 9.249, 12.504], [3.475, 9.562, 9.66], [3.15, 0.354, 12.312], [9.66, 3.036, 7.69], [7.303, 5.332, 9.98], [9.029, 7.041, 8.442], [10.364, 6.546, 5.911], [6.956, 3.012, 5.704], [6.589, 1.735, 8.365], [8.534, 3.008, 5.308], [9.867, 3.431, 6.116], [8.366, 4.696, 11.014], [5.229, 7.4, 10.995], [7.341, 9.453, 5.442], [5.84, 7.538, 23.408], [8.232, 9.287, 21.4], [3.032, 0.537, 23.355], [7.63, 2.102, 16.112], [5.511, 2.288, 21.597], [9.649, 0.534, 21.886], [5.839, 0.538, 23.408], [2.982, 9.288, 21.398], [0.165, 7.306, 17.449], [4.033, 4.057, 19.699], [10.378, 3.802, 15.844], [2.771, 2.404, 19.296], [0.096, 4.0, 17.834], [6.983, 9.287, 22.985], [4.215, 0.572, 19.814], [8.143, 2.112, 19.342], [4.398, 7.537, 21.881], [7.286, 4.035, 15.988], [2.955, 9.303, 19.259], [7.245, 3.569, 13.097], [9.387, 7.409, 15.794], [5.511, 5.787, 21.596], [2.982, 2.288, 21.399], [0.59, 0.534, 23.411], [2.982, 5.79, 21.399], [4.16, 7.53, 19.709], [8.28, 4.038, 23.36], [8.049, 5.941, 19.212], [1.735, 5.784, 22.986], [5.839, 4.038, 23.41], [0.26, 9.286, 21.598], [9.383, 7.509, 19.74], [6.984, 5.786, 22.986], [1.735, 2.285, 22.986], [6.367, 5.563, 18.294], [6.984, 2.286, 22.986], [0.59, 4.035, 23.414], [3.03, 4.037, 23.354], [9.239, 1.99, 17.632], [9.245, 5.694, 17.665], [8.232, 2.288, 21.402], [5.276, 7.35, 17.84], [9.73, 9.319, 17.795], [3.032, 7.538, 23.357], [9.647, 7.535, 21.886], [4.398, 4.038, 21.882], [4.6, 9.377, 17.877], [1.48, 4.06, 19.487], [9.062, 3.993, 19.596], [2.667, 5.781, 19.198], [0.26, 5.785, 21.599], [7.079, 7.896, 18.708], [4.304, 4.514, 14.651], [8.797, 1.291, 14.76], [0.259, 2.286, 21.601], [5.476, 0.694, 18.217], [6.643, 2.482, 18.102], [1.397, 7.993, 16.006], [0.591, 7.535, 23.411], [1.736, 9.284, 22.985], [9.647, 4.035, 21.887], [1.342, 2.323, 17.712], [8.281, 7.538, 23.36], [8.281, 0.536, 23.358], [6.985, 0.36, 19.544], [8.325, 9.284, 19.307], [4.399, 0.539, 21.883], [0.424, 0.599, 18.087], [5.51, 9.288, 21.595], [9.522, 0.573, 19.746], [8.232, 5.789, 21.401], [1.269, 5.619, 17.582], [4.04, 2.063, 17.74], [1.672, 0.54, 19.637], [2.14, 4.815, 11.172], [5.724, 1.868, 15.425], [7.072, 10.552, 16.786], [0.216, 9.068, 11.741], [8.743, 5.368, 14.945], [5.19, 2.876, 13.393], [4.574, 0.657, 13.054], [5.099, 4.018, 16.974], [2.058, 9.948, 17.513], [0.328, 2.151, 14.253], [3.136, 9.757, 15.064], [1.663, 7.706, 19.021], [5.319, 10.067, 15.025], [5.302, 7.676, 15.885], [4.397, 6.621, 14.082], [7.272, 9.148, 14.127], [8.909, 9.572, 15.58], [3.853, 5.924, 17.589]]}, "notes_on_the_results": {"known_limit": "Where our DFT code holds a lanthanide's 4f shell in the core, it uses pslibrary's PAW files with an added f projector. That projector was set by agreement with VASP, so a repeat in VASP isn't wholly independent. "}, "run_times": ["melt and quench of 2 cells with the learned potential PET-MAD, 64 runs (164 atoms): 2,916 to 4,838 s each on 4 vCPUs (AMD EPYC, Intel Xeon).", "r²SCAN relaxation in our DFT code, 128 runs (164 atoms): 154 to 1,115 s each on 16 vCPUs (AMD EPYC, Intel Xeon).", "HSE06 single point in our DFT code, 4 runs (164 atoms): 474 to 1,267 s each on 16 vCPUs (AMD EPYC, Intel Xeon)."]}